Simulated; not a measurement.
{"formula": "InAlP2", "space_group": "P-4m2", "property": "a dopant's or impurity's charge states, levels and formation energy", "of": {"defect": "interstitial Ru"}, "series": ["Guests between the atoms in InAlP2 (P-4m2)", "Ru between the atoms in different crystals"], "results": {"r²SCAN": {"method": {"name": "r²SCAN supercell at one k-point, searched from several starting structures in PBEsol, corrected for its size, and set against HSE06's band edges, with the energies of the states that are stable or nearly so from a larger supercell of 96 atoms", "program": "VASP 6.6.1 for the supercells and the alignment of the band edges, and our DFT code for the host's permittivities, gap in HSE06 and competing phases, with our own scripts for the search, the relaxations and the size correction", "known_error": "As it's run here, against 10 measured levels of interstitials (all in Si or Ge), this method was 0.08 eV off on average, or 7% of the gap (18% at worst), where guessing mid-gap is 27% off. Any that it didn't find in the gap (2) count as at its edge. That passed our mark. As it's run here, against 33 measured levels of 4d and 5d metals on a site (21 in Si or Ge), this method was 0.18 eV off on average, or 14% of the gap (35% at worst), and mostly too high, where guessing mid-gap is 26% off. Any that it didn't find in the gap (5) count as at its edge. That passed our mark. The tests of the method as it's run here weren't blind: the calculation, and our rules for which values count, were refined after results on those cases had been seen, though nothing was fitted to them. Formation energies were checked only for 8 interstitial 3d metals in Si, and were 0.43 eV (16%) from measured ones on average, and mostly too low.", "formation_energies": "They are VASP's, all lowered by 0.08 eV, which is our DFT code's difference from it on single points at a charge of 0, each with its own elements. That is because VASP's PAW files here are lighter."}, "values": {"host_band_gap_in_HSE06_eV": 2.27, "stable_charges": [2, 1, 0, -1, -2], "transition_levels": [{"charges": "+2/+1", "above_valence_band_eV": 0.62, "below_conduction_band_eV": 1.64}, {"charges": "+1/0", "above_valence_band_eV": 1.1, "below_conduction_band_eV": 1.16}, {"charges": "0/-1", "above_valence_band_eV": 1.8, "below_conduction_band_eV": 0.47}, {"charges": "-1/-2", "above_valence_band_eV": 1.98, "below_conduction_band_eV": 0.28}], "formation_energy_with_fermi_level_at_valence_band_top_eV": {"+3": 2.57, "+2": 1.7, "+1": 2.33, "0": 3.43, "-1": 5.23, "-2": 7.21}, "formation_energy_with_fermi_level_in_mid_gap_eV": 3.43, "growth_for_these_energies": {"favours_the_defect": "most", "chemical_potentials_from_elements_at_0_K_eV": {"Ru": -0.72}, "in_equilibrium_with": ["the phases into which the crystal would decompose, in its place", "solid RuIn₃ from the Materials Project", "solid InP from the Materials Project", "solid RuP₂ from the Materials Project"]}, "unpaired_electrons": {"+2": 0, "+1": 1, "0": 2, "-1": 1, "-2": 0}}, "bader_charges": {"method": "Bader's partition of r²SCAN's density in our DFT code, on VASP's structures and spins, in units of e. They are usually much smaller than formal charges.", "by_the_cell's_charge": {"+2": {"guest": 0.01, "nearest_neighbours": [{"element": "In", "count": 2, "mean_charge": 0.99, "in_the_perfect_crystal": 0.97}, {"element": "Al", "count": 2, "mean_charge": 2.24, "in_the_perfect_crystal": 2.2}, {"element": "P", "count": 6, "mean_charge": -1.45, "in_the_perfect_crystal": -1.59}]}, "+1": {"guest": -0.16, "nearest_neighbours": [{"element": "In", "count": 2, "mean_charge": 0.97, "in_the_perfect_crystal": 0.97}, {"element": "Al", "count": 2, "mean_charge": 2.24, "in_the_perfect_crystal": 2.2}, {"element": "P", "count": 5, "mean_charge": -1.48, "in_the_perfect_crystal": -1.59}]}, "0": {"guest": -0.32, "nearest_neighbours": [{"element": "In", "count": 2, "mean_charge": 0.94, "in_the_perfect_crystal": 0.97}, {"element": "Al", "count": 2, "mean_charge": 2.23, "in_the_perfect_crystal": 2.2}, {"element": "P", "count": 5, "mean_charge": -1.52, "in_the_perfect_crystal": -1.59}]}, "−1": {"guest": -0.53, "nearest_neighbours": [{"element": "In", "count": 1, "mean_charge": 0.9, "in_the_perfect_crystal": 0.97}, {"element": "Al", "count": 3, "mean_charge": 2.21, "in_the_perfect_crystal": 2.2}, {"element": "P", "count": 4, "mean_charge": -1.59, "in_the_perfect_crystal": -1.58}]}, "−2": {"guest": -0.67, "nearest_neighbours": [{"element": "In", "count": 4, "mean_charge": 0.91, "in_the_perfect_crystal": 0.97}, {"element": "Al", "count": 2, "mean_charge": 2.21, "in_the_perfect_crystal": 2.2}, {"element": "P", "count": 3, "mean_charge": -1.65, "in_the_perfect_crystal": -1.59}]}}}, "second_code": {"method": "Our DFT code repeated the stable states in r²SCAN as single points on VASP's structures and spins, with its own PAW files and its own energies of the elements. It then searched each for a lower electronic state, with the spin free and the atoms held. The structures, the band edges, any change in a larger supercell and any hydrogen-like estimate are taken from the first calculation, so those aren't checked.", "levels_above_valence_band": {"(+2/+1)": {"VASP_eV": 0.62, "dft_eV": 0.6, "difference_as_percent_of_the_gap": -1.1}, "(+1/0)": {"VASP_eV": 1.1, "dft_eV": 1.08, "difference_as_percent_of_the_gap": -1.2}, "(0/−1)": {"VASP_eV": 1.8, "dft_eV": 1.82, "difference_as_percent_of_the_gap": 0.9}, "(−1/−2)": {"VASP_eV": 1.98, "dft_eV": 1.98, "difference_as_percent_of_the_gap": 0.0}}, "formation_energy_from_the_elements_in_mid_gap": {"VASP_eV": 2.79, "dft_eV": 2.71, "difference_as_percent": -2.7}, "search_by_charge": {"+2": "It found no state more than 0.05 eV lower.", "+1": "It found no state more than 0.05 eV lower.", "0": "It found no state more than 0.05 eV lower.", "−1": "It found no state more than 0.05 eV lower.", "−2": "It found no state more than 0.05 eV lower."}}, "g0w0": {"method": "Our DFT code ran G₀W₀ from r²SCAN, without spin–orbit coupling, on the host's own cell, with a k-mesh of 4×4×3, and on the defect's closed shells, with the supercell's 48 sites and one k-point. A closed shell's quasiparticle gives the level with the atoms held, and our own code corrects that for the cell's size, taking its charge as a point. VASP's energy of the relaxation that follows is added where an electron leaves, and subtracted where one arrives. A level that takes several electrons at once is the mean of its steps. These levels weren't converged in the cell's size or checked against measurements, and a d or f level can depend strongly on the functional from which G₀W₀ starts.", "host's_gap_eV": 2.49, "levels": {"(+2/+1)": {"r²SCAN's_level_as_percent_of_HSE06's_gap": 28, "G₀W₀'s_level_above_its_valence_band_eV": 0.71, "as_percent_of_its_gap": 29, "steps": [{"from_charge": 2, "to_charge": 1, "G₀W₀'s_level_with_the_atoms_held_eV": 0.97, "r²SCAN's_relaxation_energy_eV": 0.25, "change_in_a_larger_supercell_eV": -0.01}]}, "(−1/−2)": {"r²SCAN's_level_as_percent_of_HSE06's_gap": 87, "G₀W₀'s_level_above_its_valence_band_eV": 2.17, "as_percent_of_its_gap": 87, "steps": [{"from_charge": -2, "to_charge": -1, "G₀W₀'s_level_with_the_atoms_held_eV": 2.0, "r²SCAN's_relaxation_energy_eV": 0.27, "change_in_a_larger_supercell_eV": -0.1}]}}}}, "HSE06": {"method": {"name": "HSE06 supercell at one k-point, with the atoms relaxed from where r²SCAN left them after a search in PBEsol, and corrected for its size, with r²SCAN's changes of energy in a larger supercell of 96 atoms", "program": "Our DFT code, after the semilocal runs in VASP 6.6.1, with our own scripts for the search, the relaxations and the size correction", "known_error": "As it's run here, against 9 measured levels of interstitials (all in Si or Ge), this method was 0.13 eV off on average, or 12% of the gap (28% at worst), where guessing mid-gap is 26% off. Any that it didn't find in the gap (2) count as at its edge. That missed our pass mark, since it lacked over a fifth of the levels. It gave no value for 1 more. As it's run here, against 33 measured levels of 4d and 5d metals on a site (21 in Si or Ge), this method was 0.12 eV off on average, or 10% of the gap (32% at worst), and mostly too high, where guessing mid-gap is 26% off. Any that it didn't find in the gap (6) count as at its edge. That passed our mark. The tests of the method as it's run here weren't blind: the calculation, and our rules for which values count, were refined after results on those cases had been seen, though nothing was fitted to them."}, "values": {"host_band_gap_eV": 2.27, "stable_charges": [2, 1, 0, -1, -2], "transition_levels": [{"charges": "+2/+1", "above_valence_band_eV": 0.53, "below_conduction_band_eV": 1.74}, {"charges": "+1/0", "above_valence_band_eV": 1.06, "below_conduction_band_eV": 1.21}, {"charges": "0/-1", "above_valence_band_eV": 1.91, "below_conduction_band_eV": 0.36}, {"charges": "-1/-2", "above_valence_band_eV": 2.05, "below_conduction_band_eV": 0.22}], "capture_of_a_carrier": {"charge_before": 1, "captures": "electron", "zero_phonon_line_eV": 1.21, "relaxation_energy_eV": 0.27, "mean_phonon_energy_meV": 28, "huang_rhys_factor": 9.6, "classical_barrier_to_nonradiative_capture_eV": 0.81, "emission_peak_if_radiative_eV": 0.94, "emission_width_at_300_K_eV": 0.29}}}, "DD-RSH-CAM": {"method": {"name": "DD-RSH-CAM supercell at one k-point, with the atoms relaxed from where r²SCAN left them after a search in PBEsol, and corrected for its size, with r²SCAN's changes of energy in a larger supercell of 96 atoms", "program": "Our DFT code, after the semilocal runs in VASP 6.6.1, with our own scripts for the search, the relaxations and the size correction", "known_error": "As it's run here, against 9 measured levels of interstitials (all in Si or Ge), this method was 0.23 eV off on average, or 20% of the gap (54% at worst), and mostly too high, where guessing mid-gap is 26% off. Any that it didn't find in the gap (2) count as at its edge. That missed our pass mark, since it lacked over a fifth of the levels. It gave no value for 1 more. As it's run here, against 31 measured levels of 4d and 5d metals on a site (21 in Si or Ge), this method was 0.17 eV off on average, or 13% of the gap (32% at worst), and mostly too high, where guessing mid-gap is 25% off. Any that it didn't find in the gap (6) count as at its edge. That passed our mark. It gave no value for 2 more. The tests of the method as it's run here weren't blind: the calculation, and our rules for which values count, were refined after results on those cases had been seen, though nothing was fitted to them."}, "values": {"host_band_gap_eV": 2.38, "stable_charges": [2, 1, 0, -2], "further_charges_may_be_stable": true, "transition_levels": [{"charges": "+2/+1", "above_valence_band_eV": 0.53, "below_conduction_band_eV": 1.84}, {"charges": "+1/0", "above_valence_band_eV": 1.01, "below_conduction_band_eV": 1.36}, {"charges": "0/-2", "above_valence_band_eV": 2.24, "below_conduction_band_eV": 0.13}]}}}, "formation_energy_from_the_elements_in_mid_gap": {"about": "The guest comes from its element at 0 K, and any atom that it replaces returns to its own, so no compound limits their chemical potentials. The Fermi level is in the middle of HSE06's gap, and each method has its own lowest charge there. The elements have r²SCAN's structures and magnetic orders in each method, but for weak moments and moves worth under 0.05 eV, and any change that r²SCAN found in a larger supercell is added in each. Unless it's noted otherwise, the r²SCAN and rev-vdW-DF2 values are VASP's, shifted by our DFT code's difference from it on single points in r²SCAN. The HSE06 value comes from the same code and supercells as its levels, with no dispersion forces. The rev-vdW-DF2 value comes from single points in VASP on r²SCAN's structures and spins, at each charge within 0.5 eV of the lowest in r²SCAN. HSE06's and rev-vdW-DF2's formation energies haven't been checked against measurements. The charge in mid-gap is 0 in r²SCAN, 0 in HSE06, +1 in rev-vdW-DF2. HSE06's value rests on elemental Ru, and a hybrid is poorly suited to a metal with partly filled d bands.", "r²SCAN": {"program": "VASP, shifted towards our DFT code", "charge": 0, "energy_eV": 2.71}, "HSE06": {"program": "our DFT code", "charge": 0, "energy_eV": 2.3, "by_charge_with_fermi_level_at_valence_band_top_eV": {"+2": 0.71, "+1": 1.24, "0": 2.3, "−1": 4.21, "−2": 6.25}}, "rev-vdW-DF2": {"program": "VASP, shifted towards our DFT code", "charge": 1, "energy_eV": 2.88}, "agreement": {"on_the_sign": "they agree", "spread_eV": 0.58, "spread_as_percent_of_the_mean_size": 22}}, "explaining_quantities": {"about": "These are for the first supercell, and the charges that came out stable, except those whose energy is only an estimate. Each functional relaxes from the last one's structure, and stops once it's predicted to gain under 8 meV more (16 in r²SCAN, after its first step), so distances may be a few hundredths of an Å off its own minimum, or still the last one's. One k-point can split bonds that should be equal, by as much as 6% for a soft centre in a narrow gap, and so a splitting of that size doesn't show a real distortion. A guest's move off its site may be false too. Orbitals are Kohn–Sham ones at the supercell's one k-point, which misses the band edges, and count from that functional's own valence-band top with no correction for the cell's charge, so they aren't transition levels. The nearest atoms needn't all be bonded.", "host_band_edges_on_r²SCAN's_structure_with_the_mean_potentials_aligned": {"r²SCAN": {"valence_band_top_eV": 0.0, "conduction_band_bottom_eV": 1.92}, "HSE06": {"valence_band_top_eV": -0.27, "conduction_band_bottom_eV": 2.0}}, "host_static_permittivity_in_r²SCAN_principal_values": [10.9, 10.9, 11.0], "r²SCAN": {"moments_and_shares": "within VASP's atomic spheres", "by_charge": {"+2": {"nearest_atoms_Å": {"P": [2.54, 2.67, 2.68, 2.72, 2.74, 3.05], "Al": [2.57, 2.58], "In": [2.77, 2.82]}, "largest_move_of_a_host_atom_Å": 0.26, "the_cell's_moment_μB": 0, "highest_filled_orbital": {"eV": -0.31, "percent_on_the_guest": 38}, "lowest_empty_orbital": {"eV": 0.97, "percent_on_the_guest": 63}}, "+1": {"nearest_atoms_Å": {"Al": [2.52, 2.52], "P": [2.59, 2.65, 2.68, 2.7, 2.7], "In": [2.75, 2.78]}, "largest_move_of_a_host_atom_Å": 0.23, "the_cell's_moment_μB": 1, "moment_on_the_guest_μB": 0.7, "highest_filled_orbital": {"eV": 0.55, "percent_on_the_guest": 59}, "lowest_empty_orbital": {"eV": 1.25, "percent_on_the_guest": 61}}, "0": {"nearest_atoms_Å": {"Al": [2.47, 2.47], "P": [2.55, 2.75, 2.77, 2.79, 2.8], "In": [2.72, 2.74]}, "largest_move_of_a_host_atom_Å": 0.15, "the_cell's_moment_μB": 2, "moment_on_the_guest_μB": 1.41, "highest_filled_orbital": {"eV": 0.95, "percent_on_the_guest": 61}, "lowest_empty_orbital": {"eV": 1.97, "percent_on_the_guest": 64}}, "-1": {"nearest_atoms_Å": {"P": [2.38, 2.39, 2.49, 2.73], "In": [2.6], "Al": [2.64, 2.67, 2.89]}, "largest_move_of_a_host_atom_Å": 0.21, "the_cell's_moment_μB": 1, "moment_on_the_guest_μB": 0.61, "highest_filled_orbital": {"eV": 1.1, "percent_on_the_guest": 67}, "lowest_empty_orbital": {"eV": 1.68, "percent_on_the_guest": 67}}, "-2": {"nearest_atoms_Å": {"P": [2.48, 2.5, 2.56, 3.08], "Al": [2.57, 2.97], "In": [2.71, 2.73, 2.87, 2.9]}, "largest_move_of_a_host_atom_Å": 0.23, "the_cell's_moment_μB": 0, "highest_filled_orbital": {"eV": 1.16, "percent_on_the_guest": 65}, "lowest_empty_orbital": {"eV": 2.41, "percent_on_the_guest": 20}}}}, "HSE06": {"moments_and_shares": "Hirshfeld's and Voronoi's, in our DFT code", "by_charge": {"+2": {"nearest_atoms_Å": {"P": [2.54, 2.66, 2.67, 2.71, 2.72, 3.02], "Al": [2.57, 2.59], "In": [2.78, 2.81]}, "largest_move_of_a_host_atom_Å": 0.27, "the_cell's_moment_μB": 0, "highest_filled_orbital": {"eV": -0.42, "percent_on_the_guest": 10}, "lowest_empty_orbital": {"eV": 1.52, "percent_on_the_guest": 42}}, "+1": {"nearest_atoms_Å": {"Al": [2.52, 2.52], "P": [2.61, 2.66, 2.68, 2.69, 2.7], "In": [2.75, 2.78]}, "largest_move_of_a_host_atom_Å": 0.23, "the_cell's_moment_μB": 1, "moment_on_the_guest_μB": 0.7, "highest_filled_orbital": {"eV": 0.39, "percent_on_the_guest": 35}, "lowest_empty_orbital": {"eV": 1.82, "percent_on_the_guest": 40}}, "0": {"nearest_atoms_Å": {"Al": [2.46, 2.46], "P": [2.56, 2.77, 2.78, 2.8, 2.81], "In": [2.72, 2.73]}, "largest_move_of_a_host_atom_Å": 0.15, "the_cell's_moment_μB": 2, "moment_on_the_guest_μB": 1.42, "highest_filled_orbital": {"eV": 0.78, "percent_on_the_guest": 37}, "lowest_empty_orbital": {"eV": 2.52, "percent_on_the_guest": 3}}, "-1": {"nearest_atoms_Å": {"P": [2.37, 2.39, 2.49, 2.74], "In": [2.58], "Al": [2.64, 2.67, 2.9]}, "largest_move_of_a_host_atom_Å": 0.2, "the_cell's_moment_μB": 1, "moment_on_the_guest_μB": 0.63, "highest_filled_orbital": {"eV": 1.04, "percent_on_the_guest": 42}, "lowest_empty_orbital": {"eV": 2.33, "percent_on_the_guest": 37}}, "-2": {"nearest_atoms_Å": {"P": [2.47, 2.5, 2.57, 3.06], "Al": [2.55, 2.97], "In": [2.71, 2.72, 2.86, 2.89]}, "largest_move_of_a_host_atom_Å": 0.21, "the_cell's_moment_μB": 0, "highest_filled_orbital": {"eV": 1.13, "percent_on_the_guest": 40}, "lowest_empty_orbital": {"eV": 2.8, "percent_on_the_guest": 6}}}}, "DD-RSH-CAM": {"moments_and_shares": "Hirshfeld's and Voronoi's, in our DFT code", "by_charge": {"+2": {"nearest_atoms_Å": {"P": [2.54, 2.66, 2.67, 2.7, 2.72, 3.02], "Al": [2.57, 2.59], "In": [2.79, 2.82]}, "largest_move_of_a_host_atom_Å": 0.27, "the_cell's_moment_μB": 0, "highest_filled_orbital": {"eV": -0.45, "percent_on_the_guest": 4}, "lowest_empty_orbital": {"eV": 1.8, "percent_on_the_guest": 41}}, "+1": {"nearest_atoms_Å": {"Al": [2.52, 2.52], "P": [2.61, 2.66, 2.68, 2.7, 2.7], "In": [2.75, 2.78]}, "largest_move_of_a_host_atom_Å": 0.23, "the_cell's_moment_μB": 1, "moment_on_the_guest_μB": 0.78, "highest_filled_orbital": {"eV": 0.21, "percent_on_the_guest": 30}, "lowest_empty_orbital": {"eV": 2.05, "percent_on_the_guest": 39}}, "0": {"nearest_atoms_Å": {"Al": [2.46, 2.46], "P": [2.57, 2.77, 2.79, 2.8, 2.81], "In": [2.72, 2.73]}, "largest_move_of_a_host_atom_Å": 0.15, "the_cell's_moment_μB": 2, "moment_on_the_guest_μB": 1.53, "highest_filled_orbital": {"eV": 0.54, "percent_on_the_guest": 30}, "lowest_empty_orbital": {"eV": 2.64, "percent_on_the_guest": 2}}, "-2": {"nearest_atoms_Å": {"P": [2.47, 2.49, 2.56, 3.07], "Al": [2.54, 2.97], "In": [2.7, 2.72, 2.86, 2.89]}, "largest_move_of_a_host_atom_Å": 0.21, "the_cell's_moment_μB": 0, "highest_filled_orbital": {"eV": 1.06, "percent_on_the_guest": 38}, "lowest_empty_orbital": {"eV": 2.92, "percent_on_the_guest": 6}}}}}, "structure": {"host": {"relaxed_in": "r²SCAN", "relaxed_by": "our DFT code", "cell": {"a": 4.016, "c": 5.694}, "sites": [["In", "1a", 0, 0, 0], ["Al", "1c", 0.5, 0.5, 0.5], ["P", "2g", 0, 0.5, 0.2724]], "starting_structure": "a calculated one, made by putting other elements into a structure from the Materials Project or the Crystallography Open Database and relaxing it with the learned potential PET-OMat"}, "defect_in_r²SCAN": {"supercell_vectors_Å": [[-4.016, -8.033, -5.694], [4.016, -8.033, 5.694], [-8.033, 4.016, 5.694]], "the_16_nearest_atoms_from_the_guest_by_charge_Å": {"+2": [["P", 0.0, -0.01, 2.54], ["Al", 0.05, 2.13, 1.43], ["Al", 0.03, -2.14, 1.44], ["P", -1.87, 1.9, 0.04], ["P", -1.89, -1.9, 0.06], ["P", 1.93, -1.91, 0.01], ["P", 1.95, 1.93, 0.0], ["In", -2.16, 0.0, -1.74], ["In", 2.22, -0.01, -1.73], ["P", 0.04, 0.01, -3.05], ["In", 2.07, 0.01, 4.09], ["Al", -3.96, 1.94, 1.28], ["In", -2.04, 0.0, 4.13], ["Al", -4.0, -1.95, 1.32], ["Al", 4.01, -1.96, 1.28], ["In", -1.93, -3.95, -1.51]], "+1": [["Al", 0.04, 2.1, 1.39], ["Al", 0.03, -2.09, 1.4], ["P", 0.02, 0.01, 2.59], ["P", -1.87, 1.88, -0.03], ["P", -1.89, -1.89, -0.01], ["P", 1.9, -1.92, -0.08], ["P", 1.91, 1.91, -0.09], ["In", -2.02, -0.01, -1.86], ["In", 2.05, -0.02, -1.88], ["P", 0.0, -0.02, -3.38], ["In", -2.03, 0.02, 4.08], ["Al", -3.96, 1.93, 1.19], ["In", 2.05, 0.01, 4.1], ["Al", 3.96, -1.97, 1.2], ["Al", 3.98, 1.97, 1.19], ["Al", -4.0, -1.96, 1.23]], "0": [["Al", 0.03, 2.09, 1.31], ["Al", 0.02, -2.08, 1.32], ["P", 0.02, 0.0, 2.55], ["In", -2.06, -0.01, -1.78], ["In", 2.08, 0.0, -1.78], ["P", -1.94, 1.95, -0.06], ["P", -1.96, -1.96, -0.05], ["P", 1.98, -1.97, -0.08], ["P", 1.98, 1.98, -0.09], ["P", 0.01, -0.01, -3.28], ["In", -2.02, 0.01, 4.05], ["In", 2.04, 0.01, 4.06], ["Al", -3.98, 1.97, 1.18], ["Al", 4.0, -1.99, 1.2], ["Al", -4.0, -1.99, 1.21], ["Al", 4.0, 2.0, 1.2]], "-1": [["P", -0.2, 2.17, -0.96], ["P", -0.24, -2.2, -0.91], ["P", 1.79, -0.02, 1.73], ["In", -0.18, -0.02, -2.6], ["Al", 1.8, 1.92, 0.28], ["Al", 1.78, -1.97, 0.3], ["P", -2.14, -0.07, 1.7], ["Al", -2.13, 1.92, 0.34], ["Al", -2.18, -2.07, 0.38], ["In", -0.17, -0.04, 3.33], ["P", 3.84, 1.96, -0.94], ["P", 3.83, -2.03, -0.92], ["P", 1.85, -0.06, -4.09], ["In", 3.83, -0.04, -2.49], ["P", 1.81, 3.94, 1.6], ["P", -2.21, -0.04, -4.11]], "-2": [["P", -2.03, 0.19, 1.41], ["P", 2.08, 0.2, 1.38], ["P", -0.03, -1.78, -1.84], ["Al", 0.03, 0.17, 2.56], ["In", 2.01, -1.81, -0.24], ["In", -2.01, -1.84, -0.18], ["In", -1.88, 2.15, -0.25], ["In", 1.91, 2.16, -0.25], ["Al", 0.0, 0.28, -2.95], ["P", 0.01, 2.4, -1.93], ["P", 0.03, -1.8, 3.92], ["P", 0.04, 2.21, 3.87], ["P", 2.02, -3.78, 1.3], ["P", -1.97, -3.85, 1.34], ["Al", 0.04, -3.8, 2.63], ["P", -4.0, -1.8, -1.78]]}}}, "notes": {"on all the methods": ["There, at one mean-value k-point, away from Γ, VASP relaxed 173 defect structures with PBEsol, and then, with r²SCAN, the best at each charge that the defect held. A relaxation stops, often at its first step in the second functional, once it is predicted to gain under 4 meV more in the first or 8 meV in the second (16 after its first step), and that gain is counted. One that runs out of steps may have up to 50 meV left. The size correction (after Kumagai and Oba) uses a static permittivity of 10.9 to 11.0 by axis. Of the structures in PBEsol, 112 began from random places, at charges of +2, +1, 0, −1 and −2. An earlier best structure at each such charge was also relaxed further in PBEsol, towards a tolerance of 0.2 meV. Where PBEsol left other forms near the best there, the lowest few were relaxed in r²SCAN too. Last, eleven in PBEsol began from the best structure of a nearby charge. That stage found no clearly lower state that is counted. Since the first supercell's size can decide between close structures, four more of them, at charges of −1 and −2, were relaxed in r²SCAN in a larger one too. No clearly lower state came of that.", "Only its likeliest places and some random ones were calculated, so a lower one may have been missed.", "A guest that takes a host atom's site, and leaves that atom between the others, can count as this defect too, but the search often misses such forms. The values aren't compared with those of the two as separate defects, which may cost less.", "Only the nearest neighbours are listed, so longer bonds may be left out.", "Every value leaves out spin–orbit coupling, which in r²SCAN narrows the host's gap by 0.05 eV (3%).", "The host was relaxed with its symmetry kept. On a coarser k-mesh that both codes took, VASP's gap with the supercell's PAW files differs from our DFT code's in HSE06 by +0.003 eV (+0.1%), and in DD-RSH-CAM by +0.011 eV (+0.5%).", "DD-RSH-CAM's share of exact exchange comes from the electronic permittivity in r²SCAN, and wasn't made self-consistent. Fitted to the screening in the random-phase approximation on r²SCAN's bands, its inverse range is 1.22 Å⁻¹.", "The search can still miss a lower structure. In 91 settled defects of a random sample, twelve further random starting structures at each charge that they held lowered the least energy at some Fermi level by over 0.1 eV in 11, in r²SCAN's first supercell. The median of those falls was 0.4 eV (17% of the gap), and the largest 1.9 eV. Counting unstable charges too, 27 of 424 states fell by over 0.1 eV. This record's search had one more round than was tested there, and how often that still misses a structure wasn't measured.", "To scale any error here, 0.1 eV is 4.4% of this crystal's gap in HSE06. The tests and other runs of ours that the methods' notes cite mostly used earlier builds of the programs."], "on r²SCAN": ["Aligned by the mean electrostatic potential, HSE06's valence-band top lies 0.27 eV below r²SCAN's, and its conduction-band bottom 0.08 eV above r²SCAN's, whose gap is 1.92 eV with the supercell's settings. Unless it is said below, a deep level stays put while those edges move, so its depth changes by that edge's shift.", "With r²SCAN, VASP also relaxed the states that are stable or nearly so in a larger supercell, of 96 atoms whose images lie 13.9 Å apart, and corrected them likewise. That changed their energies by +0.11 eV at +2, +0.11 eV at +1, +0.03 eV at 0, +0.02 eV at −1 and −0.09 eV at −2. The results include those changes, while the structures and the relaxation that follows a capture are the first cell's. Any other charge takes the change of the nearest one that was repeated. Counting from the valence-band top, the first cell alone gave (+2/+1) at 0.63 eV; (+1/0) at 1.18 eV; (0/−1) at 1.81 eV; (−1/−2) at 2.09 eV. A still larger cell might move (−1/−2) by up to as much again, either way.", "At a charge of +2, it has 6 P at 2.54 to 3.05 Å, 2 Al at 2.58 Å and 2 In at 2.77 to 2.82 Å. At a charge of +1, with one unpaired electron and 79% of the atoms' spin on one Ru, it has 2 Al at 2.52 Å, 5 P at 2.59 to 2.70 Å and 2 In at 2.75 to 2.78 Å. At a charge of 0, with two unpaired electrons and 84% of the atoms' spin on one Ru, it has 2 Al at 2.47 Å, 5 P at 2.55 to 2.80 Å and 2 In at 2.73 Å. At a charge of −1, with one unpaired electron and 76% of the atoms' spin on one Ru, it has 4 P at 2.38 to 2.73 Å, 1 In at 2.60 Å and 3 Al at 2.64 to 2.89 Å. At a charge of −2, it has 3 P at 2.48 to 2.56 Å, 2 Al at 2.57 to 2.97 Å and 4 In at 2.71 to 2.90 Å.", "These energies put the crystal 14 meV per atom above its competing phases of other formulas, which is within the functional's error, so it is taken as level with them, which narrows the chemical potentials' range or fixes them. From its element at 0 K, whatever else that would form, it costs 0.72 eV less.", "The atoms then move, by 2.6 amu^½ Å in mass-weighted distance, and give 0.27 eV to phonons, so the emission peaks at 0.90 eV. Of that relaxation, 0.05 eV is the correction for the cell's size, mostly for the ions' polarisation beyond it. The motion and its forces are only those within the cell. By the forces that set off that motion, the phonons' mean energy is 29 meV, and so the Huang–Rhys factor is 9.3. That makes the band 0.21 eV wide at half its height in the cold, and 0.29 eV at 300 K. The two states' parabolas cross 0.75 eV up, which is the classical barrier to capture without light. Any error in HSE06's gap passes into these energies. Stiff modes rule the phonons' mean energy, so the Huang–Rhys factor is a lower bound. This isn't the light of a transition within Ru's own d or f shells, which wasn't calculated. In our tests of an earlier version of this method in GaN, emission peaks were 0.15 to 0.9 eV too low, or 4 to 26% of its gap.", "Where Ru has a partly filled d or f shell, its levels are less sure, since r²SCAN misplaces such a shell. That near the conduction-band bottom, and at so high a charge, (−1/−2) may not lie in the gap at all, given the error of the correction for the cell's size.", "With the Fermi level at the valence-band top, the formation energy is 3.64 eV at a charge of +4. By these runs that charge is never stable, and in a larger cell the defect may not keep it.", "At a charge of +3, where it isn't stable, the last carriers may be the band's own, which only so small a cell holds near the defect. The size correction reaches 1.8 eV in the first supercell, so the energy at a charge of +3 is less sure. The charge −1 is stable by only 0.09 eV, which is within this method's error, so it may not be stable at all.", "The chemical potentials rest on energies at 0 K in r²SCAN, by our DFT code, of the elements, the host and any competing phases, each relaxed within its symmetry and searched for lower magnetic states in small cells. Those phases were picked from lists of known and predicted crystals by earlier calculations and learned potentials' estimates, so one may have been missed. Unmeasured cells that seem to be only the host with a little of the guest weren't counted."], "on HSE06": ["Our DFT code then relaxed the perfect cell and eight of the defect's structures in HSE06, on the same lattice. The perfect cell's atoms hardly moved. The valence-band top and the gap of 2.27 eV are HSE06's by our DFT code for the crystal's own cell, whose atoms were relaxed likewise, but on a k-mesh and with its symmetry kept. That hardly changed the gap.", "At each structure's end our DFT code searched for a lower electronic state, with the net spin free. The atoms were held in that search, so it can miss a state that is lower only once they have moved. At a charge of +4 it found a state 0.05 eV lower, with a net moment of 2.0 μB, which isn't counted, since a carrier is in a band or a wide orbital there, which gains too much by exchange with itself in so small a cell.", "With r²SCAN, VASP also relaxed the states that are stable or nearly so in a larger supercell, of 96 atoms whose images lie 13.9 Å apart, and corrected them likewise. That changed their energies by +0.11 eV at +2, +0.11 eV at +1, +0.03 eV at 0, +0.02 eV at −1 and −0.09 eV at −2. HSE06 wasn't run in that cell, and its energies at those charges are given the same changes. A still larger cell might move a level by up to as much again, either way. Any other charge takes the change of the nearest one that was repeated.", "Counting from the valence-band top, the study from r²SCAN's energies, in the same gap, has (+2/+1) at 0.62 eV; (+1/0) at 1.10 eV; (0/−1) at 1.80 eV; (−1/−2) at 1.98 eV.", "At a charge of +2, it has 6 P at 2.54 to 3.02 Å, 2 Al at 2.58 Å and 2 In at 2.78 to 2.81 Å. At a charge of +1, with one unpaired electron and 69% of the atoms' spin on one Ru, it has 2 Al at 2.52 Å, 5 P at 2.61 to 2.70 Å and 2 In at 2.75 to 2.78 Å. At a charge of 0, with two unpaired electrons and 71% of the atoms' spin on one Ru, it has 2 Al at 2.46 Å, 5 P at 2.56 to 2.81 Å and 2 In at 2.73 Å. At a charge of −1, with one unpaired electron and 61% of the atoms' spin on one Ru, it has 4 P at 2.37 to 2.74 Å, 1 In at 2.58 Å and 2 Al at 2.64 to 2.67 Å. At a charge of −2, it has 3 P at 2.47 to 2.57 Å, 2 Al at 2.55 to 2.97 Å and 4 In at 2.71 to 2.89 Å.", "The defect's own relaxation in HSE06 gained 0.01 eV at +4, 0.01 eV at +3, 0.01 eV at +2, 0.01 eV at +1, 0.02 eV at 0, 0.01 eV at −1 and 0.01 eV at −2.", "At a charge of +1 the defect can capture an electron from the conduction-band bottom, which frees 1.21 eV. The atoms then move, by 2.8 amu^½ Å in mass-weighted distance, and give 0.27 eV to phonons, so the emission peaks at 0.94 eV. Of that relaxation, 0.05 eV is the correction for the cell's size, mostly for the ions' polarisation beyond it. The motion and its forces are only those within the cell. By the forces that set off that motion, the phonons' mean energy is 28 meV, and so the Huang–Rhys factor is 9.6. That makes the band 0.21 eV wide at half its height in the cold, and 0.29 eV at 300 K. The two states' parabolas cross 0.81 eV up, which is the classical barrier to capture without light. Any error in HSE06's gap passes into these energies. Stiff modes rule the phonons' mean energy, so the Huang–Rhys factor is a lower bound. This isn't the light of a transition within Ru's own d or f shells, which wasn't calculated. This hybrid's light, as it's calculated here, wasn't checked against measurement.", "Where Ru has a partly filled d or f shell, its levels are less sure, since its starting structures and spins come from semilocal functionals, and a hybrid too can misplace such a shell. That near the conduction-band bottom, and at so high a charge, (−1/−2) may not lie in the gap at all, given the error of the correction for the cell's size.", "The charge −1 is stable by only 0.07 eV, which is within this method's error, so it may not be stable at all."], "on DD-RSH-CAM": ["Our DFT code then relaxed the perfect cell and eight of the defect's structures in DD-RSH-CAM, on the same lattice. The perfect cell's atoms moved by up to 0.01 Å, which gained 0.00 eV, and the defect's structures were given the same moves beforehand. The valence-band top and the gap of 2.38 eV are DD-RSH-CAM's by our DFT code for the crystal's own cell, whose atoms were relaxed likewise, but on a k-mesh and with its symmetry kept. That hardly changed the gap. DD-RSH-CAM's share of exact exchange falls from 100% at short range to 12% at long range, which is the inverse of the crystal's electronic permittivity, and is half way between at 0.4 Å.", "At each structure's end our DFT code searched for a lower electronic state, with the net spin free. The atoms were held in that search, so it can miss a state that is lower only once they have moved. For the states that count it found none more than 0.03 eV lower.", "With r²SCAN, VASP also relaxed the states that are stable or nearly so in a larger supercell, of 96 atoms whose images lie 13.9 Å apart, and corrected them likewise. That changed their energies by +0.11 eV at +2, +0.11 eV at +1, +0.03 eV at 0, +0.02 eV at −1 and −0.09 eV at −2. DD-RSH-CAM wasn't run in that cell, and its energies at those charges are given the same changes. A still larger cell might move a level by up to as much again, either way. Any other charge takes the change of the nearest one that was repeated.", "It takes more than one electron at once, but there the charge −1 lies 0.02 eV higher, so near that a negative U isn't shown.", "Counting from the valence-band top, the study from r²SCAN's energies, in HSE06's gap of 2.3 eV, has (+2/+1) at 0.62 eV; (+1/0) at 1.10 eV; (0/−1) at 1.80 eV; (−1/−2) at 1.98 eV.", "At a charge of +2, it has 6 P at 2.54 to 3.02 Å, 2 Al at 2.58 Å and 2 In at 2.79 to 2.82 Å. At a charge of +1, with one unpaired electron and 73% of the atoms' spin on one Ru, it has 2 Al at 2.52 Å, 5 P at 2.61 to 2.70 Å and 2 In at 2.75 to 2.78 Å. At a charge of 0, with two unpaired electrons and 77% of the atoms' spin on one Ru, it has 2 Al at 2.46 Å, 5 P at 2.57 to 2.81 Å and 2 In at 2.73 Å. At a charge of −2, it has 3 P at 2.47 to 2.56 Å, 2 Al at 2.54 to 2.97 Å and 4 In at 2.70 to 2.89 Å.", "In DD-RSH-CAM some of the charge is in a band at a charge of +4, so that state is left out.", "The defect's own relaxation in DD-RSH-CAM gained 0.03 eV at +3, 0.01 eV at +2, 0.02 eV at +1, 0.03 eV at 0, 0.01 eV at −1 and 0.02 eV at −2.", "Of that relaxation, 0.05 eV is the correction for the cell's size, mostly for the ions' polarisation beyond it. The motion and its forces are only those within the cell. By the forces that set off that motion, the phonons' mean energy is 28 meV, and so the Huang–Rhys factor is 11. That makes the band 0.22 eV wide at half its height in the cold, and 0.31 eV at 300 K. The two states' parabolas cross 0.94 eV up, which is the classical barrier to capture without light. Any error in DD-RSH-CAM's gap passes into these energies. Stiff modes rule the phonons' mean energy, so the Huang–Rhys factor is a lower bound. This isn't the light of a transition within Ru's own d or f shells, which wasn't calculated. This hybrid's light, as it's calculated here, wasn't checked against measurement.", "Where Ru has a partly filled d or f shell, its levels are less sure, since its starting structures and spins come from semilocal functionals, and a hybrid too can misplace such a shell. That near the conduction-band bottom, and at so high a charge, (0/−2) may not lie in the gap at all, given the error of the correction for the cell's size."]}, "run_times": ["HSE06 single point, with a search for lower states, in our DFT code, 2 runs (48 to 49 atoms): 178 to 249 s each on 8 vCPUs (AMD EPYC, Intel Xeon).", "HSE06 relaxation, with a search for lower states, in our DFT code, 9 runs (48 to 49 atoms): 144 to 933 s each on 8 vCPUs (AMD EPYC, Intel Xeon).", "HSE06 band edges of the host in our DFT code, 2 runs (4 atoms): 5 to 6 s each on 16 vCPUs (AMD EPYC).", "HSE06 relaxation of the host's own cell in our DFT code (4 atoms): 10 s on 8 vCPUs (Intel Xeon).", "DD-RSH-CAM single point, with a search for lower states, in our DFT code, 2 runs (48 to 49 atoms): 265 to 362 s each on 8 vCPUs (Intel Xeon).", "DD-RSH-CAM relaxation, with a search for lower states, in our DFT code, 9 runs (48 to 49 atoms): 183 to 1,539 s each on 8 vCPUs (AMD EPYC, Intel Xeon).", "DD-RSH-CAM band edges of the host in our DFT code, 2 runs (4 atoms): 6 to 7 s each on 16 vCPUs (AMD EPYC).", "DD-RSH-CAM relaxation of the host's own cell in our DFT code (4 atoms): 28 s on 8 vCPUs (Intel Xeon).", "HSE06 single point of a reference in our DFT code (2 atoms): 35 s on 8 vCPUs (AMD EPYC).", "r²SCAN single point, with a search for lower states, in our DFT code, 6 runs (48 to 49 atoms): 27 to 156 s each on 8 vCPUs (AMD EPYC, Intel Xeon).", "r²SCAN single point of a reference in our DFT code (2 atoms): 6 s on 8 vCPUs (AMD EPYC).", "G₀W₀ of the host in our DFT code (4 atoms): 7 s on 16 vCPUs (AMD EPYC).", "G₀W₀ of a doped supercell in our DFT code, 2 runs (49 atoms): 52 to 108 s each on 16 vCPUs (Intel Xeon)."]}